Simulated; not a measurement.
{"step": "AlH2Cl* → AlH2* + Cl*", "face": "Al₃Sc(111)", "about": "Part of a network of reactions for the thermal atomic layer deposition of Al3Sc on itself. The slab was cut from the crystal at rev-vdW-DF2's lattice (a = 4.094 Å), and is 7.3 Å thick, with its lowest 50% of atoms held and Al and Sc outermost. In rev-vdW-DF2 it had the lowest surface energy of 9 endings of 5 low-index faces that aren't polar, each in its smallest cell, at chemical potentials midway between those of the film's equilibria with its two neighbouring solids. In rev-vdW-DF2's tests of this slab with Cl, CO and an adatom, a finer k-mesh than the energies' moved an energy of adsorption by up to 0.03 eV (2.3%), a wider cell (where the site was the same) by 0.04 eV (2.8%), and more held layers by 0.11 eV (7.6%), where the percentages are of those energies' mean size.", "method": "Plane-wave PAW DFT in our DFT code. rev-vdW-DF2 made the structures and vibrations, from starts that learned potentials proposed, and r²SCAN+rVV10, optB88-vdW and RPBE are single points on those structures. optB88-vdW is close kin to rev-vdW-DF2, so their agreement shows little, and RPBE has no dispersion, so it binds large fragments too weakly. A star marks what is adsorbed. Each fragment is alone in its cell on a clean face, where a film that grows is crowded and rough. Energies are electronic, with no zero-point energy unless they say so. The slab is Al48Sc16, with its lowest 32 atoms held, in a cell of 1.16 nm² by 25 Å, with a dipole correction. Its k-mesh is 2×2 shifted for structures and 3×3 shifted for energies, which are extrapolated from a Gaussian smearing of 0.2 eV. Each energy had a search for lower electronic states. rev-vdW-DF2's also tested for a magnet, and the other methods have spin only where it found one. Wavenumbers are with the slab held still, so by the reduced mass the stretch of a bond to one of its atoms is too low, by up to about half where that atom is much the lighter. Reactants and products are each at their lowest found, and apart, from runs that aren't among those timed here. Free molecules and solids were relaxed in rev-vdW-DF2 too, in cells and meshes of their own, and each method has one cutoff for them and the slab. Atoms count as bonded within 1.22 times the sum of their covalent radii plus 0.1 Å, and hollows of different stacking aren't told apart.", "search": "The learned potential PET-MAD began 18 scans and 40 guesses with the bonds half made, and refined the lowest, which it also tried at 24 other places. Another learned potential climbed from 32 copies of the lowest tops. DFT tried 3 of the lowest paths, and a lower one may exist. Moves between sites and conformers are taken to be faster than the step. One calculator jumped between all these structures, which is the likely cause of any warning on its trajectory's energy.", "known_errors": ["Against 15 barriers of small molecules on Ru, Rh, Ir and NiAl, derived from measurements (three are those of functionals that match molecular beams, one of them RPBE), the mean absolute error was 0.41 eV (46% of the mean size) in rev-vdW-DF2, 0.50 (55%) in r²SCAN+rVV10, 0.35 (39%) in optB88-vdW and 0.16 (18%) in RPBE. On average rev-vdW-DF2 put the 7 from the gas 0.56 eV (77%) too low, the 5 splittings on the surface 0.29 eV (31%) too low and the 3 recombinations 0.28 eV (22%) too high. In rev-vdW-DF2, 29 differences between them of over 0.2 eV (0.87 on average) were 58% off, and 86% had the right sign. So rev-vdW-DF2 missed our pass mark (0.2 eV and 25%, with differences under 50% off and 85% right in sign). RPBE met it. Trends between faces are barely tested. No measured case had a halogen, a precursor or a large ligand, or was on Mo or a silicide.", "In all 26 whole reactions that were checked against tabulated enthalpies (of metal halides, carbonyls and RuO₄), all four methods put the way from the gaseous precursor to the film too far uphill, by a mean 1.6 to 1.9 eV a molecule (47% to 57% of the mean size). Their spread doesn't show this error, and how it's shared among the steps is unknown.", "A random 162 steps were searched again on PET-MAD alone, about three times as hard and from another seed. In rev-vdW-DF2 its top was over 0.1 eV lower (about 14% of a typical barrier) in 24, and that much higher in 11. Only 10 of the lower ones were converged saddles that lead to the products, and those were at most 0.5 eV lower.", "As a test of the program alone, VASP made r²SCAN+rVV10 single points on the same structures for 1099 steps of smaller fragments without spin. Its barriers differed from our DFT code's by a mean 0.004 eV (0.6% of their mean size), and by at most 0.03."], "outcome": "The top is a saddle that was converged on DFT's forces, with a negative curvature along its mode. DFT relaxations from its two sides gave the structures before and after it. Those could stop at 0.05 eV/Å, so either may be a shelf and no true minimum.", "top_above_the_reactants_eV": {"rev-vdW-DF2": 0.04, "r²SCAN+rVV10": 0.12, "optB88-vdW": 0.05, "RPBE": 0.2, "range": "0.16 eV, 156% of their mean size (0.08 eV without RPBE)"}, "top_above_the_free_molecule_eV": {"rev-vdW-DF2": -1.67, "r²SCAN+rVV10": -1.78, "optB88-vdW": -1.66, "RPBE": -1.02, "range": "0.76 eV, 50% of their mean size (0.12 eV without RPBE)", "signs": "agree"}, "reaction_energy_eV": {"rev-vdW-DF2": -0.33, "r²SCAN+rVV10": -0.28, "optB88-vdW": -0.32, "RPBE": -0.11, "range": "0.22 eV, 85% of their mean size (0.05 eV without RPBE)", "signs": "agree"}, "rates": {"about": "By transition-state theory, at kT/h over the highest in free energy of the top and the two sides, with no tunnelling, diffusion or count of equivalent paths. Where two fragments meet, a constant is per site, and is to be multiplied by both coverages. The adsorbate's atoms vibrate harmonically on a rigid slab, with imaginary modes and those under 50 cm⁻¹ raised to that, which understates the entropy of what is loosely bound.", "°C": [200, 300, 400], "forward": {"rev-vdW-DF2_zero_point_change_to_the_top_eV": -0.02, "rev-vdW-DF2_prefactor_over_the_top_at_300_°C_per_s": "2.4e+12", "log10_rate_constant_per_s": {"rev-vdW-DF2": [12.1, 12.2, 12.3], "r²SCAN+rVV10": [11.3, 11.6, 11.7], "optB88-vdW": [12.1, 12.2, 12.2], "RPBE": [10.5, 10.8, 11.1], "range": [1.6, 1.4, 1.2], "range_without_RPBE": [0.8, 0.6, 0.6]}}, "backward": {"rev-vdW-DF2_zero_point_change_to_the_top_eV": 0.0, "rev-vdW-DF2_prefactor_over_the_top_at_300_°C_per_s": "2.1e+12", "log10_rate_constant_per_s": {"rev-vdW-DF2": [8.4, 9.1, 9.6], "r²SCAN+rVV10": [8.2, 8.9, 9.4], "optB88-vdW": [8.5, 9.1, 9.6], "RPBE": [9.0, 9.6, 10.0], "range": [0.8, 0.7, 0.6], "range_without_RPBE": [0.3, 0.2, 0.2]}}, "from_the_gas": {"about": "Of an ideal gas that is trapped at every collision, and then either leaves or takes this step, on 15 sites a nm².", "collisions_per_site_and_s_at_10_Pa": [10000.0, 9100.0, 8400.0], "log10_chance_per_collision": {"rev-vdW-DF2": [0.0, 0.0, 0.0], "r²SCAN+rVV10": [0.0, 0.0, 0.0], "optB88-vdW": [0.0, 0.0, 0.0], "RPBE": [0.0, 0.0, 0.0], "range": [0.0, 0.0, 0.0], "range_without_RPBE": [0.0, 0.0, 0.0]}}}, "in_rev-vdW-DF2": {"apart": {"AlH2Cl*": "Al to 2 Al and 1 Sc; H to 1 Al; H to 1 Sc", "AlH2*": "Al to 2 Al and 1 Sc; H to 1 Sc", "Cl*": "Cl to 1 Al and 1 Sc"}, "along_the_path": {"before": {"eV_against_the_top_on_the_structures_mesh": -0.04, "parting_Al1–Cl2_Å": 2.28, "bonded": "Al to 2 Al and 1 Sc; Cl to 1 Al; H to 1 Sc"}, "top": {"eV_against_the_top_on_the_structures_mesh": 0.0, "parting_Al1–Cl2_Å": 2.39, "bonded": "Al to 2 Al and 1 Sc; Cl to 1 Al; H to 1 Sc"}, "after": {"eV_against_the_top_on_the_structures_mesh": -0.24, "parting_Al1–Cl2_Å": 3.51, "bonded": "Al to 2 Al and 1 Sc; Cl to 1 Al and 1 Sc; H to 1 Sc"}}, "at_the_top": {"bonds_to_the_slab_Å": {"Al1–Al(s)": [2.67, 2.99], "Al1–Sc(s)": [2.87], "Cl2–Al(s)": [2.56], "H4–Sc(s)": [2.06]}, "own_bonds_Å": {"Al1–Cl2": 2.39, "Al1–H3": 1.58, "Al1–H4": 1.68}, "bader_charge_e": -0.73, "bader_charges_e": {"Al1": 1.58, "Cl2": -0.87, "H3": -0.69, "H4": -0.75}, "work_function_eV": {"clean": 4.43, "with_it": 4.73}, "d_band_centre_of_the_bonded_atoms_when_clean_eV": 1.95, "largest_move_of_a_slab_atom_Å": 0.16, "wavenumbers_cm-1": "18 75 111 143 236 244 400 447 560 1041 1487 1882", "structure_Å": "Al1 0.00 0.00 2.16; Cl2 1.82 -1.55 2.26; H3 -0.72 -0.26 3.55; H4 0.56 1.56 1.90; Sc(s) 0.26 1.72 -0.13; Al(s) -1.23 -0.80 -0.07; Al(s) 1.77 -0.69 -0.15"}}, "notes": ["No barrier was sought between the gas and its adsorbed state."], "doubts": ["Some of these results are doubtful; see the notes after them."], "notes_on_the_results": {"doubts": ["On a rigid slab the saddle has no imaginary mode, so its lowest one is left out of the rates."]}, "run_times": ["a search for a fragment's poses with the learned potential PET-MAD (68 atoms): 202 s on 16 vCPUs (AMD EPYC).", "a search for a step's saddles with the learned potential PET-MAD (68 atoms): 725 s on 16 vCPUs (AMD EPYC).", "rev-vdW-DF2 search for a saddle and its ends in our DFT code, with the learned potential PET-MAD choosing the steps, 2 runs (68 atoms): 241 to 339 s each on 16 vCPUs (AMD EPYC).", "rev-vdW-DF2 relaxation of a slab in our DFT code (64 atoms): 17 s on 16 vCPUs (AMD EPYC).", "rev-vdW-DF2 single point on a slab in our DFT code, with a search for lower electronic states, 3 runs (64 to 68 atoms): 14 to 232 s each on 16 vCPUs (AMD EPYC).", "r²SCAN+rVV10 single point on a slab in our DFT code, with a search for lower electronic states, 2 runs (64 to 68 atoms): 59 to 98 s each on 16 vCPUs (AMD EPYC).", "optB88-vdW single point on a slab in our DFT code, with a search for lower electronic states, 2 runs (64 to 68 atoms): 23 to 26 s each on 16 vCPUs (AMD EPYC).", "RPBE single point on a slab in our DFT code, with a search for lower electronic states, 2 runs (64 to 68 atoms): 12 to 25 s each on 16 vCPUs (AMD EPYC).", "searches for saddles and their ends with a learned potential, and not DFT (68 atoms): 18 s on one shared H100.", "rev-vdW-DF2 force constants of an adsorbate by finite differences in our DFT code (68 atoms): 252 s on 16 vCPUs (AMD EPYC)."]}